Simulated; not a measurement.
{"formula": "U2Co3Si", "space_group": "P6_3/mmc", "property": "vacancy", "of": {"defect": "Co vacancy", "charge": 0}, "method": {"name": "r²SCAN supercell, relaxed in a fixed cell", "program": "dft", "known_error": "In 25 pure metals the vacancy's energy was 0.3 eV from the measured one on average and up to 1.1 eV off; no alloy or metallic compound was checked, and of magnetic compounds only two oxides, whose O vacancies were 0.3 and 0.9 eV too high."}, "notes": ["It is in an antiferromagnetic supercell of 96 atoms that repeats every 10.3 Å.", "In the compound the chemical potential of Co is at most its element's, and wherever it is lower, the vacancy costs less by as much.", "The values leave out spin–orbit coupling.", "The remaining notes are on the crystal's structure and ground state.", "A partly filled 5f shell has several states in r²SCAN, and a calculation can end in one that is up to 0.1 eV per atom above the lowest, with another gap and another ranking of the magnetic orders. In our tests, r²SCAN's volumes for metals with moments on uranium ran from 4% too small to 7% too large.", "DFT can miss strong correlation in the 5f bands of uranium, so the real states at the Fermi level may be quite different.", "r²SCAN can give a metal moments that are too large, or that the real one lacks, and can choose the wrong order."], "caution": "Some of these results are doubtful; see the notes after them.", "structure": {"cell": {"a": 5.134, "c": 7.396}, "sites": [["U", "4f", "1/3", "2/3", 0.0737], ["Co", "6h", 0.8323, 0.6646, 0.25], ["Si", "2a", 0, 0, 0]], "relaxed_in": "r²SCAN", "starting_structure": "a calculated one from the Materials Project"}, "values": {"formation_energy_with_its_atom_put_in_its_element_eV": 2.02, "the_same_with_no_atom_moved_eV": 2.11, "element_as": "ferromagnetic fcc Co (space group Fm-3m, lower in r²SCAN than its usual form)", "change_of_net_moment_muB": 0.8}, "ground_state": {"method": "r²SCAN", "program": "dft", "energy_above_hull_meV_per_atom": 0, "magnetic_order": "antiferromagnetic"}, "notes_on_the_results": {"notes": ["Relaxing moves the nearest atoms: 2 Si by 0.02 Å outwards; 4 Co by 0.01 Å outwards on average; 2 U by 0.06 Å inwards.", "A learned potential (PET-OMat) gave DFT its first guess, and found no other low minimum by pushing the atoms around this vacancy.", "The supercell may have ended in another state of the 5f electrons than the perfect crystal, which would shift this energy.", "The remaining notes are on the crystal's structure and ground state.", "The ground state's moments on uranium are the spins alone, without the orbital moments that spin–orbit coupling brings. The real moments on uranium, and their order, may be quite different, and in many such metals they vanish.", "Against the structure on which the magnetic orders were first compared, the lowest one's relaxation strains the crystal by up to 1.0% and shifts atoms by up to 0.07 Å."]}, "run_times": {"this_property": ["The learned potential PET-OMat, relaxations of a supercell with a vacancy (95 atoms, 1 defect position): 53 s on 16 vCPUs (AMD EPYC).", "r²SCAN relaxation in a fixed cell, 2 runs (18 k-points, spin-polarised): 3.2 min (95 atoms, 5 steps) and 5.1 min (96 atoms, 4 steps) on 16 vCPUs (AMD EPYC).", "r²SCAN single point, 2 runs (12 atoms, spin-polarised): 29 s (144 k-points) and 2.9 min (1,152 k-points) on 4 vCPUs.", "r²SCAN single point (95 atoms, 18 k-points, spin-polarised): 4.0 min on 16 vCPUs (AMD EPYC).", "r²SCAN single point (95 atoms, 144 k-points, spin-polarised): 14 min on 32 vCPUs (AMD EPYC).", "Together these used 11 vCPU-hours.", "Its runs, timed or not, include those on the perfect crystal, but not any shared ones behind its element's energy."]}}